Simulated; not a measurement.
{"formula": "LaRuSi3", "space_group": "I4mm", "property": "surface energy and work function", "of": {"face": "(1 0 1)", "terminations": ["half a plane of La, with Si at 0.93 Å beneath it as cut", "half a plane of La, with Si at 1.03 Å beneath it as cut"]}, "method": {"name": "r²SCAN on a slab", "program": "dft", "known_error": "In our r²SCAN tests, work functions were 0.2 eV too low on average and up to 0.7 (37 faces of 16 crystals), and five elements' mean surface energies within 21% of measurement; compounds' are untested."}, "notes": ["The surface stress is rough: in our test on one face of a metal, it went from 0.8 to 1.9 N/m with the mesh and the thickness.", "The cut leaves half of one plane on each side, and a face that ends in a whole plane can have very different values.", "The cut breaks 26.0 La–Si (3.12 to 3.37 Å), 10.8 La–Ru (3.40 to 3.42 Å), 4.3 Ru–Si (2.37 Å) and 4.3 Si–Si (2.65 Å) bonds per nm², for the two new faces together.", "The slab's two sides differ, so its energy and stress are their means, and any pair of numbers is in the order of the terminations.", "The slab is bare and stoichiometric. A learned potential (PET-OMat) chose its cut and starting positions, from which r²SCAN relaxed it, with its middle held. A reconstruction may have been missed, and no other thickness was tried."], "structure": {"cell": {"a": 4.262, "c": 9.977}, "sites": [["La", "2a", 0, 0, 0], ["Ru", "2a", 0, 0, 0.3431], ["Si", "2a", 0, 0, 0.5803], ["Si", "4b", 0, 0.5, 0.2382]], "relaxed_in": "r²SCAN", "starting_structure": "a calculated one from the Materials Project", "slab": {"atoms": 40, "thickness_A": 15.7, "surface_cell": {"a": 5.83, "b": 8.38, "gamma": 108.9}}}, "values": {"mean_surface_energy_J_per_m2": 1.51, "work_function_eV": [3.0, 2.87], "mean_tensile_surface_stress_averaged_over_directions_N_per_m": 1.8, "outer_atoms_move_out_from_slab_middle_A": [{"La": -0.24}, {"La": -0.34}]}, "ground_state": {"method": "r²SCAN", "program": "dft", "energy_above_hull_meV_per_atom": 4, "magnetic_order": "none"}, "notes_on_the_results": {"notes": ["Another cut of this face gives 1.53 J/m², as the mean of its two sides."]}, "run_times": {"this_property": ["The learned potential PET-OMat, first guess at the structure, which DFT may not use (5 atoms): 8 s on 4 vCPUs (AMD EPYC).", "The learned potential PET-OMat, screening and relaxations of candidate slabs, 3 runs (at most 112 atoms): from 34 s (1 face) to 3.1 min (12 faces) on 16 vCPUs (AMD EPYC), summing to 4.5 min.", "r²SCAN relaxation in a fixed cell, 4 runs (cell with vacuum, 5 steps): from 12 s (15 atoms, 81 k-points) to 77 s (40 atoms, 35 k-points) on 16 vCPUs (AMD EPYC), summing to 2.8 min.", "r²SCAN single point, 5 runs: from 22 s (5 atoms, 2,418 k-points) to 1.7 min (40 atoms, 70 k-points, cell with vacuum) on 16 vCPUs (AMD EPYC), summing to 4.0 min.", "r²SCAN single point, 3 runs: from 17 s (5 atoms, 13×13×13 k-mesh) to 52 s (5 atoms, 2,873 k-points) on 4 vCPUs (AMD EPYC), summing to 1.8 min.", "Together these used 3.2 vCPU-hours.", "These runs were for 4 cuts of its faces together."]}}